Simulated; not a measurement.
{"formula": "ScInS2", "space_group": "R3m", "property": "elastic stiffness", "method": {"name": "r²SCAN, from the stresses under strains of about 1% with the atoms relaxed, at 0 K", "program": "dft", "known_error": "In our tests of r²SCAN on semiconductors and insulators without moments, the bulk modulus was typically 6% from the measured one (167 crystals), and the shear modulus 4%, mostly too high (57)."}, "notes": ["The constants are the independent ones, in Voigt's notation, with x along a and y in the plane of a and b.", "The first three moduli are a polycrystal's, as Hill's means of Reuss's and Voigt's bounds, and they give the sound speeds and the Debye temperature. The hydrostatic bulk modulus is a single crystal's, in the limit of zero pressure. The minimum conductivity is Cahill's estimate of what vibrations alone would carry in the same solid fully disordered, at high temperature, and isn't the crystal's.", "An elastically stable crystal can still have unstable vibrations."], "caution": "The crystal's structure or ground state is in some doubt; see the notes after the results.", "structure": {"cell": {"a": 3.733, "c": 22.582}, "sites": [["Sc", "3a", 0, 0, 0], ["In", "3a", 0, 0, 0.1703], ["S", "3a", 0, 0, 0.396], ["S", "3a", 0, 0, 0.6016]], "relaxed_in": "r²SCAN", "starting_structure": "a calculated one from the Alexandria database"}, "values": {"bulk_modulus_GPa": 44.3, "shear_modulus_GPa": 25.1, "young_modulus_GPa": 63.4, "poisson_ratio": 0.26, "elastically_stable": true, "elastic_constants_GPa": {"C11": 90.4, "C12": 26.3, "C13": 18.9, "C33": 90.4, "C44": 16.3, "C14": -1.4}, "density_g_per_cm3": 4.09, "hydrostatic_bulk_modulus_GPa": 44.3, "bulk_modulus_bounds_GPa": [44.3, 44.3], "shear_modulus_bounds_GPa": [23.5, 26.7], "universal_anisotropy_index": 0.68, "bulk_over_shear_modulus": 1.76, "young_moduli_along_x_y_z_GPa": [80.5, 80.5, 84.3], "linear_compressibilities_along_x_y_z_per_TPa": [7.27, 7.27, 8.02], "longitudinal_sound_speed_km_per_s": 4.36, "transverse_sound_speed_km_per_s": 2.48, "mean_sound_speed_km_per_s": 2.76, "debye_temperature_K": 290, "minimum_lattice_thermal_conductivity_W_per_m_K": 0.65}, "ground_state": {"method": "r²SCAN", "program": "dft", "energy_above_hull_meV_per_atom": 57, "magnetic_order": "none"}, "notes_on_the_results": {"notes": ["The remaining notes are on the crystal's structure and ground state.", "Another structure of this formula, one built by analogy with a form of TlScS₂, in space group P6_3/mmc, lies 15 meV per atom below the crystal.", "At its size, the gap in r²SCAN is typically 20 to 40% too narrow, by our tests, and can be under half the real one."]}, "run_times": {"this_property": ["r²SCAN relaxation in a fixed cell for the elastic constants, 4 runs (4 atoms, 722 k-points, 5 steps): 16 to 19 s each on 16 vCPUs (AMD EPYC), summing to 72 s.", "r²SCAN relaxation in a fixed cell for the elastic constants (4 atoms, 722 k-points, 1 step): 9 s on 4 vCPUs (AMD EPYC).", "r²SCAN single point for the elastic constants (4 atoms, 722 k-points): 8 s on 4 vCPUs (AMD EPYC).", "Together these used 20 vCPU-minutes."]}}